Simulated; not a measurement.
{"formula": "ZrFeB4", "space_group": "Cmmm", "property": "orbital make-up of the electronic states", "method": {"name": "r²SCAN, with Löwdin's projections of the states", "program": "our DFT code", "known_error": "In our tests on 61 crystals, our DFT code and VASP agreed within 0.05 eV on a centre and 1 point on a share nine times in ten, but another choice of orbitals often changes a share by 10 to 60% of itself, and typically moves a centre by 0.1 eV, or by 0.3 for an early metal's d and 0.7 for a metal's p."}, "notes": ["Our DFT code projects the states on free atoms' orbitals, made orthogonal by Löwdin's method, and our own script averages over energy, so counts and shares are approximate.", "A shell's centre is the mean energy of the middle 80% of its filled states, over all its element's atoms, and its marks are the means around their 10% and 90% points. Its count includes its share of the bonds, so a formally empty shell has one too.", "Energies are from the Fermi level, and states are counted down to −12 eV, or −17 for Zr 4d and B 2p. A shell may have gaps between its marks, so its centre is a mean and needn't be a level. Weight in a distant band can pull a mark far out, and the centre too.", "Densities of states are of both spins, and are converged to about 5%, except beside narrow peaks and in dips. Those at the Fermi level are averaged over about 0.1 eV, so beside a steep edge they take in its tail.", "The rest of the states lies in shells that aren't named, such as most elements' outer s, or in no orbital, as between the atoms. Most metals' empty p shells aren't projected on, so their neighbours' counts and shares take in part of that weight.", "The remaining notes are on the crystal's structure and ground state.", "r²SCAN can give a metal moments that are too large, or that the real one lacks, and can choose the wrong order."], "values": {"filled_shells": {"Zr 4d": {"electrons_per_atom": 2.9, "centre_eV": -4.28, "lower_mark_eV": -9.6, "upper_mark_eV": -1.1}, "Fe 3d": {"electrons_per_atom": 6.8, "centre_eV": -2.63, "lower_mark_eV": -5.6, "upper_mark_eV": -0.7}, "B 2p": {"electrons_per_atom": 2.6, "centre_eV": -5.47, "lower_mark_eV": -10.4, "upper_mark_eV": -2.2}}, "states_at_the_fermi_level_per_eV_per_atom": 0.2, "mean_states_per_eV_per_atom_in_ranges_from_the_fermi_level": {"−1.5 to 0 eV": 0.33, "−0.3 to 0 eV": 0.23, "0 to 0.3 eV": 0.29, "0 to 1.5 eV": 0.33}, "shares_at_the_fermi_level_percent": {"Fe 3d": 57, "B 2p": 21, "Zr 4d": 19, "the rest": 4}, "states_at_the_fermi_level_per_eV_per_atom_of_its_element": {"Zr 4d": 0.22, "Fe 3d": 0.67, "B 2p": 0.063}}, "structure": {"cell": {"a": 7.098, "b": 9.079, "c": 3.28}, "sites": [["Zr", "4i", 0, 0.1979, 0], ["Fe", "4g", 0.3228, 0, 0], ["B", "4h", 0.1225, 0, 0.5], ["B", "4j", 0, 0.4068, 0.5], ["B", "8q", 0.2236, 0.3421, 0.5]], "relaxed_in": "r²SCAN", "starting_structure": "a calculated one, made by putting other elements into a structure from the Materials Project or the Crystallography Open Database and relaxing it with the learned potential PET-OMat"}, "ground_state": {"method": "r²SCAN", "program": "our DFT code", "energy_above_hull_meV_per_atom": 0, "magnetic_order": "antiferromagnetic"}, "notes_on_the_results": {"notes": ["Within 1.5 eV of the Fermi level the density of states, per eV and atom and averaged over about 0.1 eV, is highest (0.51) at −1.30 eV. Within 1.5 eV of the Fermi level it is lowest (0.18) at −0.05 eV."]}, "run_times": {"this_property": ["Our DFT code, r²SCAN single point with density of states (24 atoms, 7×7×7 k-mesh, 12×12×12 k-mesh for the density of states, spin-polarised): 80 s on 16 vCPUs (AMD EPYC)."]}}